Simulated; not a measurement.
{"formula": "FeHf2F11", "space_group": "Ibam", "property": "orbital make-up of the electronic states", "method": {"name": "r²SCAN+U (U = 2.5 eV on Fe), with Löwdin's projections of the states", "program": "our DFT code", "known_error": "In our tests on eleven compounds of Cr to Ni, VASP's U, which acts on other orbitals than our DFT code's, gave the d states 1 to 9 points more of the valence edge, in one made the lowest empty state another band's, and moved the d states' centre up by up to 0.4 eV and the anion's p down by up to 0.6 in the five where those were compared, while another choice of orbitals often changes a share by 10 to 60% of itself."}, "notes": ["Our DFT code projects the states on free atoms' orbitals, made orthogonal by Löwdin's method, and our own script averages over energy, so counts and shares are approximate.", "A shell's centre is the mean energy of the middle 80% of its filled states, over all its element's atoms, and its marks are the means around their 10% and 90% points. Its count includes its share of the bonds, so a formally empty shell has one too.", "What a shell has below the lowest energy that is counted, as in the 2s bands of N, O and F, is left out, so its count can be short.", "Energies are from the valence-band top, and states are counted down to −12 eV. A shell may have gaps between its marks, so its centre is a mean and needn't be a level. Weight in a distant band can pull a mark far out, and the centre too.", "The U lowers the filled states of the shell that it acts on and raises the empty ones, so these figures depend on its size.", "The shares of the highest filled and the lowest empty state are means over any states that are degenerate with them. Those within 0.3 eV can differ, since a flatter band nearby can outweigh that state.", "The rest of the states lies in shells that aren't named, such as most elements' outer s, or in no orbital, as between the atoms. Most metals' empty p shells aren't projected on, so their neighbours' counts and shares take in part of that weight.", "These states are calculated without spin–orbit coupling, which would split Hf 5d.", "The remaining notes are on the crystal's structure and ground state.", "In our tests on five chlorides and bromides, the gap in r²SCAN with a U was up to 1.5 eV too narrow. We have tested no fluoride, whose gap may be several eV too narrow.", "r²SCAN+U can choose the wrong magnetic order, or give one to a crystal that really has none."], "structure": {"cell": {"a": 7.748, "b": 9.57, "c": 10.095}, "sites": [["Fe", "4a", 0, 0, 0.25], ["Hf", "8j", 0.1265, 0.3112, 0], ["F", "4d", 0.5, 0, 0], ["F", "8j", 0.1375, 0.715, 0], ["F", "16k", 0.0805, 0.1395, 0.131], ["F", "16k", 0.2372, 0.4013, 0.152]], "relaxed_in": "r²SCAN+U (U = 2.5 eV on Fe)", "starting_structure": "a calculated one from the Alexandria database"}, "values": {"filled_shells": {"Fe 3d": {"electrons_per_atom": 5.5, "centre_eV": -5.39, "lower_mark_eV": -6.4, "upper_mark_eV": -1.7}, "Hf 5d": {"electrons_per_atom": 1.4, "centre_eV": -2.97, "lower_mark_eV": -4.4, "upper_mark_eV": -1.1}, "F 2p": {"electrons_per_atom": 5.6, "centre_eV": -1.77, "lower_mark_eV": -3.9, "upper_mark_eV": -0.4}}, "shares_within_0.3_eV_of_the_valence_band_top_percent": {"F 2p": 99, "the rest": 1}, "shares_within_0.3_eV_of_the_conduction_band_bottom_percent": {"Fe 3d": 89, "F 2p": 9, "Hf 5d": 1, "the rest": 1}, "shares_of_the_highest_filled_state_percent": {"F 2p": 99, "the rest": 1}, "shares_of_the_lowest_empty_state_percent": {"Fe 3d": 91, "F 2p": 7, "Hf 5d": 1, "the rest": 1}}, "ground_state": {"method": "r²SCAN+U", "program": "our DFT code", "energy_above_hull_meV_per_atom": 102, "magnetic_order": "antiferromagnetic"}, "run_times": {"this_property": ["Our DFT code, r²SCAN+U single point with density of states (56 atoms, 36 k-points, 252-point k-mesh for the density of states, spin-polarised): 4.9 min on 16 vCPUs (AMD EPYC)."]}}